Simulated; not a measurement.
{"formula": "LaYbS3", "space_group": "Pnma", "property": "magnetic ground state among collinear orders", "method": {"name": "r²SCAN", "program": "dft", "known_error": "On compounds of Ce, Yb and the actinides in our tests, it told rightly whether a magnet has a net moment or is an antiferromagnet in 29 of 41, and gave moments to 30 of 43 that have no magnetic order."}, "notes": ["The moments are spins alone, and a site's is that within a sphere whose radius is about 0.4 of its atom's shortest bond.", "A label such as S1 counts that element's sites, in the structure's order.", "The values with spin–orbit coupling rest on a further run, with no atom moved and the spins started along c. All the others leave it out.", "r²SCAN binds trivalent Yb too weakly, by about 0.6 eV for each Yb atom beyond its usual error, and divalent YbCl₂ by 0.4, in our tests against measurement. It also puts Yb's filled 4f levels too high, which narrows the gap of a compound of divalent Yb or closes it.", "The ground state's band edges weren't searched for again with spin–orbit coupling, so its gap with that may be too wide. The ground state's two gaps alone don't show whether spin–orbit coupling has inverted the bands.", "Beside the open 4f shell of trivalent Ce, Eu or Yb, the gap in r²SCAN usually opens at the 4f levels, and was 4 to 8 times too narrow in our tests on five oxides."], "caution": "Some of these results are doubtful; see the notes after them.", "structure": {"cell": {"a": 7.418, "b": 9.958, "c": 6.665}, "sites": [["La", "4c", 0.0939, 0.25, 0.463], ["Yb", "4a", 0, 0, 0], ["S", "4c", 0.4531, 0.25, 0.6326], ["S", "8d", 0.1873, 0.5678, 0.6766]], "relaxed_in": "r²SCAN", "starting_structure": "a calculated one from the Materials Project"}, "values": {"magnetic_order": "antiferromagnetic", "kind_of_order_is_decided_in_this_method": false, "net_moment_μB_per_formula_unit": 0.0, "site_moments_μB": {"Yb": [0.76, -0.76], "S1": [0.06, -0.06], "S2": [0.04, -0.04, 0.0]}, "with_spin_orbit": {"sizes_of_spin_moments_μB": {"Yb": 0.69}}, "without_it_on_the_same_k_points": {"sizes_of_spin_moments_μB": {"Yb": 0.76}}}, "ground_state": {"method": "r²SCAN", "program": "dft", "energy_above_hull_meV_per_atom": 67}, "notes_on_the_results": {"notes": ["By their coarse meshes of k-points, the list's energies can be several meV off.", "The crystal's relaxation began in space group Pna2_1 with 20 atoms in the primitive cell, and ended within 0.03 Å of the higher symmetry of space group Pnma.", "Another structure of this formula, a measured one (COD 1532896) in space group Cmcm, lies 15 meV per atom below the crystal.", "The magnetic order is undecided, since the lowest states are too close to rank with confidence. One of them has a net moment of 1.0 μB per formula unit, and the values are for another. Spins are opposed in 1/3 of the Yb–Yb pairs at 4.98 Å and in none at 6.67 Å. The spins form (100) layers 3.7 Å apart, two up and two down.", "This is the lowest state found from 23 collinear starts. The list's distances and energies, per Yb, are from rougher runs with fewer k-points, on the structure relaxed from parallel spins. With the two compared states relaxed and with the full k-points, this state lies 1.1 meV per Yb below parallel spins. The list leaves out further states, from −3.4 up."]}}